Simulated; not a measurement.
{"material": "amorphous Si₀.₉Al₀.₁N₁.₃ on 4H-SiC", "family": "amorphous insulators on GaN and silicon carbide", "design": {"channel": "4H-SiC", "host": "Si", "guest": "Al", "share": 0.1, "nitrogen": 1}, "what": "one periodic stack of amorphous Si₀.₉Al₀.₁N₁.₃ and 4H-SiC(0001), with two interfaces", "formula": "Al6C120H24N82Si171", "method": "Quenched from the melt with the learned potential PET-MAD, and partly relaxed in r²SCAN with the channel's inner planes held. The barriers use this stack's line-up, HSE06 edges for the channel, and dielectric-dependent PBE0 edges for the vibrating glass. The channel is two mirrored halves, whose backs are capped with hydrogen and face each other across a gap.", "check_against_measurements": {"summary": "Barriers for holes were compared with 18 photoemission values from three groups, mostly of simple oxides on GaN. A change of insulator within one group's values was 0.63 eV off, against 1.03 eV for predicting no change, but among the metal oxides alone it was hardly better than predicting no change. Barriers for electrons failed the same check (1.6 eV off, no better than no change), and oxynitrides, the interface's own dipole and the other properties are unchecked.", "properties": {"barrier for holes": {"bar": "missed, with an error in a change of 0.63 eV, where 0.5 was allowed and predicting no change gives 1.03", "least_change_taken_as_resolved": "0.65 eV"}}, "failed": {"barrier for electrons": "an error in a change of 1.63 eV, against a bar of 0.50 and 1.60 for predicting no change"}}, "known_limit": "Against 12 measured cases on GaN and SiC, ten of this method's conduction edges were within about 0.8 eV, as often high as low. MgO's was about 3 eV too low, and that of an oxide of Al and Ti 1.5 eV too high. So a change in the barrier for electrons between insulators was no better than predicting none.", "caveats": ["By our own rule, a cell is partly crystallised if its cations' strongest Bragg peak is over half a perfect crystal's. Glassy ones have 0.15 to 0.4 of it, and some lie between.", "The hybrid's gaps of these glasses can miss those of real films by about 2 eV either way. Silica's is 9.9 eV against a measured 8.9 (Afanas'ev and Stesmans, 2000), and MgO's barriers on GaN are 2.3 eV for holes and 0.1 for electrons, against a measured 1.2 and 2.8 (Supardan and colleagues, 2019)."], "quench_ps": 13.8, "partly_crystallised": false, "strongest_bragg_peak_of_the_cations": 0.38, "barriers_ev": {"electrons": 1.306, "holes": 0.299}, "r2scan_gap_at_one_k_point_ev": 1.782, "largest_force_left_ev_angstrom": 0.046, "structure_from_learned_potential": {"lattice_angstrom": [[9.228, 5.328, 0.0], [-9.228, 5.328, 0.0], [0.0, 0.0, 44.781]], "sites_fractional": [["Si", 0.998, 0.5008, 0.6128], ["Si", 0.1564, 0.8295, 0.6113], ["Si", 0.998, 0.002, 0.611], ["Si", 0.1591, 0.3321, 0.6113], ["Si", 0.3272, 0.6706, 0.6119], ["Si", 0.3284, 0.1713, 0.6116], ["Si", 0.4999, 0.5029, 0.6123], ["Si", 0.6564, 0.832, 0.6125], ["Si", 0.4967, 0.0001, 0.6114], ["Si", 0.6574, 0.3306, 0.6133], ["Si", 0.8262, 0.6723, 0.6136], ["Si", 0.8274, 0.1713, 0.6112], ["C", 0.1608, 0.6659, 0.5971], ["C", 0.3274, 0.0003, 0.5995], ["C", 0.1625, 0.1683, 0.5967], ["C", 0.3298, 0.5015, 0.5997], ["C", 0.4943, 0.8337, 0.597], ["C", 0.4967, 0.3353, 0.5977], ["C", 0.6625, 0.6692, 0.5977], ["C", 0.8276, 0.0009, 0.5996], ["C", 0.6607, 0.1682, 0.5972], ["C", 0.8281, 0.5015, 0.6011], ["C", 0.9931, 0.8333, 0.5973], ["C", 0.9957, 0.3353, 0.5972], ["Si", 0.1656, 0.6663, 0.5555], ["Si", 0.3323, 0.0001, 0.5562], ["Si", 0.1661, 0.167, 0.5552], ["Si", 0.333, 0.5003, 0.5564], ["Si", 0.4992, 0.8333, 0.5554], ["Si", 0.4998, 0.3337, 0.5557], ["Si", 0.6662, 0.6672, 0.5558], ["Si", 0.8321, 0.9999, 0.5563], ["Si", 0.6657, 0.1672, 0.5555], ["Si", 0.8323, 0.5003, 0.5569], ["Si", 0.9985, 0.8329, 0.5555], ["Si", 0.9994, 0.3339, 0.5555], ["C", 0.1667, 0.5, 0.5418], ["C", 0.3333, 0.8333, 0.5418], ["C", 0.1667, 1.0, 0.5418], ["C", 0.3333, 0.3333, 0.5418], ["C", 0.5, 0.6667, 0.5418], ["C", 0.5, 0.1667, 0.5418], ["C", 0.6667, 0.5, 0.5418], ["C", 0.8333, 0.8333, 0.5418], ["C", 0.6667, 1.0, 0.5418], ["C", 0.8333, 0.3333, 0.5418], ["C", 0.0, 0.6667, 0.5418], ["C", 0.0, 0.1667, 0.5418], ["Si", 0.1667, 0.5, 0.4995], ["Si", 0.3333, 0.8333, 0.4995], ["Si", 0.1667, 1.0, 0.4995], ["Si", 0.3333, 0.3333, 0.4995], ["Si", 0.5, 0.6667, 0.4995], ["Si", 0.5, 0.1667, 0.4995], ["Si", 0.6667, 0.5, 0.4995], ["Si", 0.8333, 0.8333, 0.4995], ["Si", 0.6667, 1.0, 0.4995], ["Si", 0.8333, 0.3333, 0.4995], ["Si", 0.0, 0.6667, 0.4995], ["Si", 0.0, 0.1667, 0.4995], ["C", 0.1667, 0.6667, 0.4854], ["C", 0.3333, 0.0, 0.4854], ["C", 0.1667, 0.1667, 0.4854], ["C", 0.3333, 0.5, 0.4854], ["C", 0.5, 0.8333, 0.4854], ["C", 0.5, 0.3333, 0.4854], ["C", 0.6667, 0.6667, 0.4854], ["C", 0.8333, 0.0, 0.4854], ["C", 0.6667, 0.1667, 0.4854], ["C", 0.8333, 0.5, 0.4854], ["C", 0.0, 0.8333, 0.4854], ["C", 0.0, 0.3333, 0.4854], ["Si", 0.1667, 0.6667, 0.4433], ["Si", 0.3333, 0.0, 0.4433], ["Si", 0.1667, 0.1667, 0.4433], ["Si", 0.3333, 0.5, 0.4433], ["Si", 0.5, 0.8333, 0.4433], ["Si", 0.5, 0.3333, 0.4433], ["Si", 0.6667, 0.6667, 0.4433], ["Si", 0.8333, 0.0, 0.4433], ["Si", 0.6667, 0.1667, 0.4433], ["Si", 0.8333, 0.5, 0.4433], ["Si", 0.0, 0.8333, 0.4433], ["Si", 0.0, 0.3333, 0.4433], ["C", 1.0, 0.5, 0.4293], ["C", 0.1667, 0.8333, 0.4293], ["C", 0.0, 0.0, 0.4293], ["C", 0.1667, 0.3333, 0.4293], ["C", 0.3333, 0.6667, 0.4293], ["C", 0.3333, 0.1667, 0.4293], ["C", 0.5, 0.5, 0.4293], ["C", 0.6667, 0.8333, 0.4293], ["C", 0.5, 1.0, 0.4293], ["C", 0.6667, 0.3333, 0.4293], ["C", 0.8333, 0.6667, 0.4293], ["C", 0.8333, 0.1667, 0.4293], ["Si", 1.0, 0.5, 0.3871], ["Si", 0.1667, 0.8333, 0.3871], ["Si", 0.0, 0.0, 0.3871], ["Si", 0.1667, 0.3333, 0.3871], ["Si", 0.3333, 0.6667, 0.3871], ["Si", 0.3333, 0.1667, 0.3871], ["Si", 0.5, 0.5, 0.3871], ["Si", 0.6667, 0.8333, 0.3871], ["Si", 0.5, 1.0, 0.3871], ["Si", 0.6667, 0.3333, 0.3871], ["Si", 0.8333, 0.6667, 0.3871], ["Si", 0.8333, 0.1667, 0.3871], ["C", 0.1667, 0.6667, 0.373], ["C", 0.3333, 0.0, 0.373], ["C", 0.1667, 0.1667, 0.373], ["C", 0.3333, 0.5, 0.373], ["C", 0.5, 0.8333, 0.373], ["C", 0.5, 0.3333, 0.373], ["C", 0.6667, 0.6667, 0.373], ["C", 0.8333, 0.0, 0.373], ["C", 0.6667, 0.1667, 0.373], ["C", 0.8333, 0.5, 0.373], ["C", 0.0, 0.8333, 0.373], ["C", 0.0, 0.3333, 0.373], ["H", 0.1667, 0.6667, 0.3491], ["H", 0.3333, 0.0, 0.3491], ["H", 0.1667, 0.1667, 0.3491], ["H", 0.3333, 0.5, 0.3491], ["H", 0.5, 0.8333, 0.3491], ["H", 0.5, 0.3333, 0.3491], ["H", 0.6667, 0.6667, 0.3491], ["H", 0.8333, 0.0, 0.3491], ["H", 0.6667, 0.1667, 0.3491], ["H", 0.8333, 0.5, 0.3491], ["H", 0.0, 0.8333, 0.3491], ["H", 0.0, 0.3333, 0.3491], ["Si", 0.0058, 0.5057, 0.999], ["Si", 0.164, 0.8333, 0.9997], ["Si", 0.0006, 0.0028, 0.0024], ["Si", 0.1772, 0.344, 0.9991], ["Si", 0.3458, 0.6702, 0.0004], ["Si", 0.3319, 0.1603, 0.999], ["Si", 0.5036, 0.4991, 0.9991], ["Si", 0.675, 0.8431, 0.001], ["Si", 0.5007, 0.0016, 0.9994], ["Si", 0.671, 0.3334, 0.9968], ["Si", 0.8361, 0.6672, 0.0004], ["Si", 0.8446, 0.1737, 0.999], ["C", 0.1738, 0.6711, 0.013], ["C", 0.3334, 0.9988, 0.0135], ["C", 0.1718, 0.171, 0.0132], ["C", 0.3416, 0.503, 0.0148], ["C", 0.5058, 0.8398, 0.0147], ["C", 0.5017, 0.3298, 0.0121], ["C", 0.6689, 0.6689, 0.0129], ["C", 0.8383, 0.0062, 0.0156], ["C", 0.6708, 0.1687, 0.0118], ["C", 0.8348, 0.4991, 0.0138], ["C", 0.0004, 0.8343, 0.0152], ["C", 0.0074, 0.3402, 0.0137], ["Si", 0.1678, 0.6674, 0.0557], ["Si", 0.3332, 0.9996, 0.0561], ["Si", 0.1682, 0.168, 0.056], ["Si", 0.3348, 0.5004, 0.0564], ["Si", 0.5009, 0.8347, 0.0565], ["Si", 0.5002, 0.3325, 0.0555], ["Si", 0.6667, 0.6668, 0.0558], ["Si", 0.834, 0.0012, 0.0569], ["Si", 0.6677, 0.1676, 0.0553], ["Si", 0.8332, 0.499, 0.0558], ["Si", 0.9997, 0.8329, 0.0567], ["Si", 0.0012, 0.3347, 0.0558], ["C", 0.1667, 0.5, 0.0702], ["C", 0.3333, 0.8333, 0.0702], ["C", 0.1667, 1.0, 0.0702], ["C", 0.3333, 0.3333, 0.0702], ["C", 0.5, 0.6667, 0.0702], ["C", 0.5, 0.1667, 0.0702], ["C", 0.6667, 0.5, 0.0702], ["C", 0.8333, 0.8333, 0.0702], ["C", 0.6667, 1.0, 0.0702], ["C", 0.8333, 0.3333, 0.0702], ["C", 0.0, 0.6667, 0.0702], ["C", 0.0, 0.1667, 0.0702], ["Si", 0.1667, 0.5, 0.1125], ["Si", 0.3333, 0.8333, 0.1125], ["Si", 0.1667, 1.0, 0.1125], ["Si", 0.3333, 0.3333, 0.1125], ["Si", 0.5, 0.6667, 0.1125], ["Si", 0.5, 0.1667, 0.1125], ["Si", 0.6667, 0.5, 0.1125], ["Si", 0.8333, 0.8333, 0.1125], ["Si", 0.6667, 1.0, 0.1125], ["Si", 0.8333, 0.3333, 0.1125], ["Si", 0.0, 0.6667, 0.1125], ["Si", 0.0, 0.1667, 0.1125], ["C", 0.1667, 0.6667, 0.1265], ["C", 0.3333, 0.0, 0.1265], ["C", 0.1667, 0.1667, 0.1265], ["C", 0.3333, 0.5, 0.1265], ["C", 0.5, 0.8333, 0.1265], ["C", 0.5, 0.3333, 0.1265], ["C", 0.6667, 0.6667, 0.1265], ["C", 0.8333, 0.0, 0.1265], ["C", 0.6667, 0.1667, 0.1265], ["C", 0.8333, 0.5, 0.1265], ["C", 0.0, 0.8333, 0.1265], ["C", 0.0, 0.3333, 0.1265], ["Si", 0.1667, 0.6667, 0.1687], ["Si", 0.3333, 0.0, 0.1687], ["Si", 0.1667, 0.1667, 0.1687], ["Si", 0.3333, 0.5, 0.1687], ["Si", 0.5, 0.8333, 0.1687], ["Si", 0.5, 0.3333, 0.1687], ["Si", 0.6667, 0.6667, 0.1687], ["Si", 0.8333, 0.0, 0.1687], ["Si", 0.6667, 0.1667, 0.1687], ["Si", 0.8333, 0.5, 0.1687], ["Si", 0.0, 0.8333, 0.1687], ["Si", 0.0, 0.3333, 0.1687], ["C", 1.0, 0.5, 0.1826], ["C", 0.1667, 0.8333, 0.1826], ["C", 0.0, 0.0, 0.1826], ["C", 0.1667, 0.3333, 0.1826], ["C", 0.3333, 0.6667, 0.1826], ["C", 0.3333, 0.1667, 0.1826], ["C", 0.5, 0.5, 0.1826], ["C", 0.6667, 0.8333, 0.1826], ["C", 0.5, 1.0, 0.1826], ["C", 0.6667, 0.3333, 0.1826], ["C", 0.8333, 0.6667, 0.1826], ["C", 0.8333, 0.1667, 0.1826], ["Si", 1.0, 0.5, 0.2249], ["Si", 0.1667, 0.8333, 0.2249], ["Si", 0.0, 0.0, 0.2249], ["Si", 0.1667, 0.3333, 0.2249], ["Si", 0.3333, 0.6667, 0.2249], ["Si", 0.3333, 0.1667, 0.2249], ["Si", 0.5, 0.5, 0.2249], ["Si", 0.6667, 0.8333, 0.2249], ["Si", 0.5, 1.0, 0.2249], ["Si", 0.6667, 0.3333, 0.2249], ["Si", 0.8333, 0.6667, 0.2249], ["Si", 0.8333, 0.1667, 0.2249], ["C", 0.1667, 0.6667, 0.239], ["C", 0.3333, 0.0, 0.239], ["C", 0.1667, 0.1667, 0.239], ["C", 0.3333, 0.5, 0.239], ["C", 0.5, 0.8333, 0.239], ["C", 0.5, 0.3333, 0.239], ["C", 0.6667, 0.6667, 0.239], ["C", 0.8333, 0.0, 0.239], ["C", 0.6667, 0.1667, 0.239], ["C", 0.8333, 0.5, 0.239], ["C", 0.0, 0.8333, 0.239], ["C", 0.0, 0.3333, 0.239], ["H", 0.1667, 0.6667, 0.2629], ["H", 0.3333, 0.0, 0.2629], ["H", 0.1667, 0.1667, 0.2629], ["H", 0.3333, 0.5, 0.2629], ["H", 0.5, 0.8333, 0.2629], ["H", 0.5, 0.3333, 0.2629], ["H", 0.6667, 0.6667, 0.2629], ["H", 0.8333, 0.0, 0.2629], ["H", 0.6667, 0.1667, 0.2629], ["H", 0.8333, 0.5, 0.2629], ["H", 0.0, 0.8333, 0.2629], ["H", 0.0, 0.3333, 0.2629], ["N", 0.8379, 0.3931, 0.9061], ["Si", 0.7057, 0.8169, 0.7322], ["N", 0.3185, 0.7044, 0.7601], ["Si", 0.3081, 0.6777, 0.7188], ["N", 0.0281, 0.0043, 0.6493], ["Si", 0.3425, 0.5202, 0.9423], ["N", 0.9795, 0.29, 0.7017], ["Si", 0.6381, 0.5409, 0.7687], ["N", 0.6945, 0.9449, 0.8578], ["Si", 0.3907, 0.0244, 0.9347], ["N", 0.995, 0.9709, 0.7549], ["Al", 0.8997, 0.8353, 0.789], ["Si", 0.2184, 0.4215, 0.8925], ["N", 0.6223, 0.2983, 0.6526], ["Si", 0.1564, 0.6694, 0.6648], ["Si", 0.1231, 0.985, 0.9473], ["Al", 0.0271, 0.3576, 0.946], ["N", 0.7914, 0.772, 0.827], ["N", 0.2945, 0.8836, 0.9095], ["Si", 0.6603, 0.0414, 0.7703], ["N", 0.3569, 0.4049, 0.9107], ["N", 0.3074, 0.1201, 0.9574], ["Si", 0.4926, 0.0093, 0.7164], ["N", 0.823, 0.7083, 0.6527], ["Si", 0.6546, 0.3428, 0.7902], ["Si", 0.1455, 0.3359, 0.7172], ["N", 0.707, 0.4354, 0.7551], ["Si", 0.0217, 0.0897, 0.8923], ["Si", 0.3282, 0.179, 0.7178], ["N", 0.5317, 0.648, 0.8668], ["N", 0.5246, 0.837, 0.9117], ["N", 0.9075, 0.6622, 0.7917], ["Si", 0.3426, 0.8861, 0.7706], ["N", 0.4555, 0.4892, 0.7564], ["N", 0.0319, 0.8703, 0.7011], ["Si", 0.1498, 0.2932, 0.8312], ["N", 0.6892, 0.881, 0.9629], ["N", 0.8242, 0.2029, 0.6492], ["N", 0.1404, 0.3216, 0.755], ["N", 0.1991, 0.3782, 0.9614], ["Si", 0.9972, 0.6618, 0.9468], ["N", 0.1312, 0.8522, 0.856], ["Si", 0.3828, 0.6222, 0.8466], ["N", 0.6211, 0.4813, 0.8064], ["N", 0.4561, 0.8352, 0.7033], ["N", 0.0119, 0.5174, 0.9605], ["N", 0.1189, 0.7956, 0.6492], ["Si", 0.1568, 0.0108, 0.7696], ["Si", 0.3464, 0.7551, 0.8987], ["Al", 0.9425, 0.4251, 0.8305], ["N", 0.0399, 0.3245, 0.8085], ["Si", 0.1785, 0.862, 0.7154], ["Si", 0.1608, 0.5953, 0.7811], ["N", 0.2608, 0.5758, 0.9126], ["Al", 0.5326, 0.5002, 0.8852], ["N", 0.2981, 0.5105, 0.7094], ["Si", 0.8217, 0.1398, 0.717], ["N", 0.1931, 0.8767, 0.754], ["Si", 0.1285, 0.8516, 0.8941], ["N", 0.0975, 0.9792, 0.8046], ["N", 0.3361, 0.1194, 0.8441], ["N", 0.5558, 0.1042, 0.8553], ["Si", 0.4437, 0.308, 0.8252], ["N", 0.4947, 0.2107, 0.8007], ["N", 0.997, 0.6868, 0.9085], ["N", 0.4894, 0.1892, 0.912], ["N", 0.3261, 0.2051, 0.6498], ["Si", 0.8524, 0.017, 0.9482], ["N", 0.4859, 0.9824, 0.96], ["N", 0.02, 0.4885, 0.7589], ["N", 0.0853, 0.1265, 0.8556], ["N", 0.5309, 0.5059, 0.6509], ["Si", 0.9954, 0.8399, 0.6638], ["N", 0.3214, 0.7005, 0.6501], ["N", 0.9928, 0.0031, 0.9639], ["N", 0.6265, 0.8814, 0.7553], ["Si", 0.1544, 0.0151, 0.8397], ["N", 0.2955, 0.1787, 0.7551], ["Si", 0.8733, 0.2668, 0.8903], ["N", 0.4902, 0.7066, 0.8158], ["Si", 0.159, 0.1694, 0.6629], ["N", 0.0258, 0.4991, 0.652], ["Si", 0.658, 0.1621, 0.6642], ["N", 0.3949, 0.6799, 0.9634], ["Si", 0.2223, 0.777, 0.8359], ["Si", 0.4619, 0.5064, 0.7168], ["Si", 0.4719, 0.1876, 0.8713], ["Al", 0.5183, 0.7131, 0.7766], ["N", 0.115, 0.0014, 0.9087], ["Si", 0.8438, 0.546, 0.8901], ["Si", 0.6797, 0.2597, 0.9236], ["N", 0.3367, 0.8988, 0.8083], ["Si", 0.9941, 0.9937, 0.7186], ["Si", 0.4842, 0.8339, 0.665], ["N", 0.0424, 0.2769, 0.9031], ["N", 0.1705, 0.7012, 0.7032], ["Si", 0.8807, 0.5143, 0.7726], ["N", 0.5235, 0.9998, 0.6496], ["N", 0.6636, 0.1289, 0.7018], ["N", 0.3203, 0.7363, 0.861], ["N", 0.2359, 0.4436, 0.8547], ["Si", 0.7071, 0.099, 0.8422], ["N", 0.6894, 0.5326, 0.9082], ["N", 0.1302, 0.8328, 0.961], ["Si", 0.5243, 0.8443, 0.9495], ["N", 0.4975, 0.0238, 0.7546], ["Si", 0.2937, 0.3273, 0.7708], ["N", 0.857, 0.5434, 0.8522], ["N", 0.6591, 0.3402, 0.957], ["N", 0.126, 0.3021, 0.6498], ["N", 0.8757, 0.1814, 0.9611], ["N", 0.8262, 0.1738, 0.7549], ["Si", 0.4896, 0.3383, 0.665], ["Si", 0.9888, 0.3286, 0.6639], ["N", 0.5064, 0.4849, 0.9592], ["N", 0.1565, 0.1711, 0.7031], ["Si", 0.9835, 0.3099, 0.7728], ["Si", 0.6536, 0.6745, 0.6667], ["N", 0.8279, 0.9751, 0.7104], ["N", 0.7181, 0.7198, 0.7625], ["N", 0.851, 0.9839, 0.9097], ["N", 0.298, 0.3193, 0.809], ["Si", 0.6865, 0.9621, 0.8957], ["N", 0.343, 0.0309, 0.7057], ["N", 0.836, 0.6501, 0.9618], ["N", 0.6399, 0.0609, 0.8067], ["N", 0.4524, 0.3465, 0.7027], ["Si", 0.7988, 0.6136, 0.8242], ["Al", 0.409, 0.2978, 0.9356], ["Si", 0.4753, 0.065, 0.8204], ["N", 0.7182, 0.131, 0.9079], ["Si", 0.6458, 0.7755, 0.8411], ["N", 0.8607, 0.2533, 0.8535], ["N", 0.6143, 0.6669, 0.7051], ["N", 0.8195, 0.3738, 0.7986], ["Si", 0.68, 0.5187, 0.9458], ["N", 0.6198, 0.8029, 0.651], ["N", 0.1289, 0.616, 0.8162], ["N", 0.5174, 0.3591, 0.8605]]}, "structure_after_r2scan": {"lattice_angstrom": [[9.228, 5.328, 0.0], [-9.228, 5.328, 0.0], [0.0, 0.0, 44.781]], "sites_fractional": [["Si", 0.9983, 0.4976, 0.6131], ["Si", 0.1568, 0.8263, 0.6115], ["Si", 0.9985, 0.9987, 0.6111], ["Si", 0.159, 0.3289, 0.6115], ["Si", 0.3273, 0.6677, 0.612], ["Si", 0.3289, 0.1686, 0.6116], ["Si", 0.5001, 0.4997, 0.6123], ["Si", 0.6562, 0.8288, 0.6126], ["Si", 0.4968, 0.9966, 0.6118], ["Si", 0.6577, 0.3271, 0.6136], ["Si", 0.8265, 0.6694, 0.6136], ["Si", 0.8273, 0.168, 0.6114], ["C", 0.1609, 0.6631, 0.5971], ["C", 0.3279, 0.9977, 0.5997], ["C", 0.1628, 0.1658, 0.5967], ["C", 0.3299, 0.4987, 0.5999], ["C", 0.4944, 0.8311, 0.597], ["C", 0.4972, 0.3325, 0.5976], ["C", 0.6626, 0.6667, 0.5976], ["C", 0.8281, 0.9983, 0.5998], ["C", 0.6608, 0.1651, 0.5974], ["C", 0.8284, 0.4988, 0.6014], ["C", 0.9937, 0.8307, 0.5972], ["C", 0.9956, 0.3324, 0.5972], ["Si", 0.1655, 0.6657, 0.5555], ["Si", 0.3324, 0.9995, 0.5563], ["Si", 0.1661, 0.1666, 0.5553], ["Si", 0.3329, 0.4998, 0.5564], ["Si", 0.4991, 0.8328, 0.5555], ["Si", 0.4999, 0.3332, 0.5557], ["Si", 0.6663, 0.6668, 0.5558], ["Si", 0.8321, 0.9994, 0.5564], ["Si", 0.6655, 0.1666, 0.5556], ["Si", 0.8324, 0.4998, 0.557], ["Si", 0.9985, 0.8324, 0.5556], ["Si", 0.9994, 0.3334, 0.5555], ["C", 0.1667, 0.5, 0.5418], ["C", 0.3333, 0.8333, 0.5418], ["C", 0.1667, 1.0, 0.5418], ["C", 0.3333, 0.3333, 0.5418], ["C", 0.5, 0.6667, 0.5418], ["C", 0.5, 0.1667, 0.5418], ["C", 0.6667, 0.5, 0.5418], ["C", 0.8333, 0.8333, 0.5418], ["C", 0.6667, 1.0, 0.5418], ["C", 0.8333, 0.3333, 0.5418], ["C", 0.0, 0.6667, 0.5418], ["C", 0.0, 0.1667, 0.5418], ["Si", 0.1667, 0.5, 0.4995], ["Si", 0.3333, 0.8333, 0.4995], ["Si", 0.1667, 1.0, 0.4995], ["Si", 0.3333, 0.3333, 0.4995], ["Si", 0.5, 0.6667, 0.4995], ["Si", 0.5, 0.1667, 0.4995], ["Si", 0.6667, 0.5, 0.4995], ["Si", 0.8333, 0.8333, 0.4995], ["Si", 0.6667, 1.0, 0.4995], ["Si", 0.8333, 0.3333, 0.4995], ["Si", 0.0, 0.6667, 0.4995], ["Si", 0.0, 0.1667, 0.4995], ["C", 0.1667, 0.6667, 0.4854], ["C", 0.3333, 0.0, 0.4854], ["C", 0.1667, 0.1667, 0.4854], ["C", 0.3333, 0.5, 0.4854], ["C", 0.5, 0.8333, 0.4854], ["C", 0.5, 0.3333, 0.4854], ["C", 0.6667, 0.6667, 0.4854], ["C", 0.8333, 0.0, 0.4854], ["C", 0.6667, 0.1667, 0.4854], ["C", 0.8333, 0.5, 0.4854], ["C", 0.0, 0.8333, 0.4854], ["C", 0.0, 0.3333, 0.4854], ["Si", 0.1667, 0.6667, 0.4433], ["Si", 0.3333, 0.0, 0.4433], ["Si", 0.1667, 0.1667, 0.4433], ["Si", 0.3333, 0.5, 0.4433], ["Si", 0.5, 0.8333, 0.4433], ["Si", 0.5, 0.3333, 0.4433], ["Si", 0.6667, 0.6667, 0.4433], ["Si", 0.8333, 0.0, 0.4433], ["Si", 0.6667, 0.1667, 0.4433], ["Si", 0.8333, 0.5, 0.4433], ["Si", 0.0, 0.8333, 0.4433], ["Si", 0.0, 0.3333, 0.4433], ["C", 1.0, 0.5, 0.4293], ["C", 0.1667, 0.8333, 0.4293], ["C", 0.0, 0.0, 0.4293], ["C", 0.1667, 0.3333, 0.4293], ["C", 0.3333, 0.6667, 0.4293], ["C", 0.3333, 0.1667, 0.4293], ["C", 0.5, 0.5, 0.4293], ["C", 0.6667, 0.8333, 0.4293], ["C", 0.5, 1.0, 0.4293], ["C", 0.6667, 0.3333, 0.4293], ["C", 0.8333, 0.6667, 0.4293], ["C", 0.8333, 0.1667, 0.4293], ["Si", 1.0, 0.5, 0.3871], ["Si", 0.1667, 0.8333, 0.3871], ["Si", 0.0, 0.0, 0.3871], ["Si", 0.1667, 0.3333, 0.3871], ["Si", 0.3333, 0.6667, 0.3871], ["Si", 0.3333, 0.1667, 0.3871], ["Si", 0.5, 0.5, 0.3871], ["Si", 0.6667, 0.8333, 0.3871], ["Si", 0.5, 1.0, 0.3871], ["Si", 0.6667, 0.3333, 0.3871], ["Si", 0.8333, 0.6667, 0.3871], ["Si", 0.8333, 0.1667, 0.3871], ["C", 0.1667, 0.6667, 0.373], ["C", 0.3333, 0.0, 0.373], ["C", 0.1667, 0.1667, 0.373], ["C", 0.3333, 0.5, 0.373], ["C", 0.5, 0.8333, 0.373], ["C", 0.5, 0.3333, 0.373], ["C", 0.6667, 0.6667, 0.373], ["C", 0.8333, 0.0, 0.373], ["C", 0.6667, 0.1667, 0.373], ["C", 0.8333, 0.5, 0.373], ["C", 0.0, 0.8333, 0.373], ["C", 0.0, 0.3333, 0.373], ["H", 0.1667, 0.6667, 0.3491], ["H", 0.3333, 0.0, 0.3491], ["H", 0.1667, 0.1667, 0.3491], ["H", 0.3333, 0.5, 0.3491], ["H", 0.5, 0.8333, 0.3491], ["H", 0.5, 0.3333, 0.3491], ["H", 0.6667, 0.6667, 0.3491], ["H", 0.8333, 0.0, 0.3491], ["H", 0.6667, 0.1667, 0.3491], ["H", 0.8333, 0.5, 0.3491], ["H", 0.0, 0.8333, 0.3491], ["H", 0.0, 0.3333, 0.3491], ["Si", 0.0057, 0.5034, 0.999], ["Si", 0.1642, 0.8314, 0.9999], ["Si", 0.0011, 0.0009, 0.0024], ["Si", 0.1774, 0.3422, 0.9993], ["Si", 0.3464, 0.6683, 0.0003], ["Si", 0.3323, 0.1585, 0.9991], ["Si", 0.504, 0.4972, 0.9993], ["Si", 0.6756, 0.8412, 0.0011], ["Si", 0.5012, 0.9993, 0.9995], ["Si", 0.6716, 0.3314, 0.9969], ["Si", 0.8364, 0.6654, 0.0005], ["Si", 0.845, 0.1714, 0.999], ["C", 0.1741, 0.6691, 0.0129], ["C", 0.334, 0.9972, 0.0136], ["C", 0.1721, 0.1694, 0.0132], ["C", 0.342, 0.5013, 0.015], ["C", 0.5062, 0.838, 0.0148], ["C", 0.5024, 0.3284, 0.0121], ["C", 0.6692, 0.6674, 0.013], ["C", 0.8389, 0.0044, 0.0157], ["C", 0.6713, 0.1667, 0.0118], ["C", 0.8353, 0.4977, 0.0139], ["C", 0.0008, 0.8328, 0.0152], ["C", 0.0073, 0.3383, 0.0138], ["Si", 0.168, 0.6671, 0.0557], ["Si", 0.3332, 0.9992, 0.0561], ["Si", 0.1682, 0.1678, 0.0559], ["Si", 0.3349, 0.5001, 0.0564], ["Si", 0.5009, 0.8344, 0.0565], ["Si", 0.5001, 0.332, 0.0554], ["Si", 0.6667, 0.6666, 0.0558], ["Si", 0.8341, 0.0009, 0.0569], ["Si", 0.6678, 0.1672, 0.0552], ["Si", 0.8333, 0.4986, 0.0558], ["Si", 0.9996, 0.8326, 0.0567], ["Si", 0.0011, 0.3345, 0.0558], ["C", 0.1667, 0.5, 0.0702], ["C", 0.3333, 0.8333, 0.0702], ["C", 0.1667, 1.0, 0.0702], ["C", 0.3333, 0.3333, 0.0702], ["C", 0.5, 0.6667, 0.0702], ["C", 0.5, 0.1667, 0.0702], ["C", 0.6667, 0.5, 0.0702], ["C", 0.8333, 0.8333, 0.0702], ["C", 0.6667, 1.0, 0.0702], ["C", 0.8333, 0.3333, 0.0702], ["C", 0.0, 0.6667, 0.0702], ["C", 0.0, 0.1667, 0.0702], ["Si", 0.1667, 0.5, 0.1125], ["Si", 0.3333, 0.8333, 0.1125], ["Si", 0.1667, 1.0, 0.1125], ["Si", 0.3333, 0.3333, 0.1125], ["Si", 0.5, 0.6667, 0.1125], ["Si", 0.5, 0.1667, 0.1125], ["Si", 0.6667, 0.5, 0.1125], ["Si", 0.8333, 0.8333, 0.1125], ["Si", 0.6667, 1.0, 0.1125], ["Si", 0.8333, 0.3333, 0.1125], ["Si", 0.0, 0.6667, 0.1125], ["Si", 0.0, 0.1667, 0.1125], ["C", 0.1667, 0.6667, 0.1265], ["C", 0.3333, 0.0, 0.1265], ["C", 0.1667, 0.1667, 0.1265], ["C", 0.3333, 0.5, 0.1265], ["C", 0.5, 0.8333, 0.1265], ["C", 0.5, 0.3333, 0.1265], ["C", 0.6667, 0.6667, 0.1265], ["C", 0.8333, 0.0, 0.1265], ["C", 0.6667, 0.1667, 0.1265], ["C", 0.8333, 0.5, 0.1265], ["C", 0.0, 0.8333, 0.1265], ["C", 0.0, 0.3333, 0.1265], ["Si", 0.1667, 0.6667, 0.1687], ["Si", 0.3333, 0.0, 0.1687], ["Si", 0.1667, 0.1667, 0.1687], ["Si", 0.3333, 0.5, 0.1687], ["Si", 0.5, 0.8333, 0.1687], ["Si", 0.5, 0.3333, 0.1687], ["Si", 0.6667, 0.6667, 0.1687], ["Si", 0.8333, 0.0, 0.1687], ["Si", 0.6667, 0.1667, 0.1687], ["Si", 0.8333, 0.5, 0.1687], ["Si", 0.0, 0.8333, 0.1687], ["Si", 0.0, 0.3333, 0.1687], ["C", 1.0, 0.5, 0.1826], ["C", 0.1667, 0.8333, 0.1826], ["C", 0.0, 0.0, 0.1826], ["C", 0.1667, 0.3333, 0.1826], ["C", 0.3333, 0.6667, 0.1826], ["C", 0.3333, 0.1667, 0.1826], ["C", 0.5, 0.5, 0.1826], ["C", 0.6667, 0.8333, 0.1826], ["C", 0.5, 1.0, 0.1826], ["C", 0.6667, 0.3333, 0.1826], ["C", 0.8333, 0.6667, 0.1826], ["C", 0.8333, 0.1667, 0.1826], ["Si", 1.0, 0.5, 0.2249], ["Si", 0.1667, 0.8333, 0.2249], ["Si", 0.0, 0.0, 0.2249], ["Si", 0.1667, 0.3333, 0.2249], ["Si", 0.3333, 0.6667, 0.2249], ["Si", 0.3333, 0.1667, 0.2249], ["Si", 0.5, 0.5, 0.2249], ["Si", 0.6667, 0.8333, 0.2249], ["Si", 0.5, 1.0, 0.2249], ["Si", 0.6667, 0.3333, 0.2249], ["Si", 0.8333, 0.6667, 0.2249], ["Si", 0.8333, 0.1667, 0.2249], ["C", 0.1667, 0.6667, 0.239], ["C", 0.3333, 0.0, 0.239], ["C", 0.1667, 0.1667, 0.239], ["C", 0.3333, 0.5, 0.239], ["C", 0.5, 0.8333, 0.239], ["C", 0.5, 0.3333, 0.239], ["C", 0.6667, 0.6667, 0.239], ["C", 0.8333, 0.0, 0.239], ["C", 0.6667, 0.1667, 0.239], ["C", 0.8333, 0.5, 0.239], ["C", 0.0, 0.8333, 0.239], ["C", 0.0, 0.3333, 0.239], ["H", 0.1667, 0.6667, 0.2629], ["H", 0.3333, 0.0, 0.2629], ["H", 0.1667, 0.1667, 0.2629], ["H", 0.3333, 0.5, 0.2629], ["H", 0.5, 0.8333, 0.2629], ["H", 0.5, 0.3333, 0.2629], ["H", 0.6667, 0.6667, 0.2629], ["H", 0.8333, 0.0, 0.2629], ["H", 0.6667, 0.1667, 0.2629], ["H", 0.8333, 0.5, 0.2629], ["H", 0.0, 0.8333, 0.2629], ["H", 0.0, 0.3333, 0.2629], ["N", 0.838, 0.3893, 0.9051], ["Si", 0.7085, 0.8039, 0.7322], ["N", 0.3097, 0.6826, 0.7622], ["Si", 0.3027, 0.6658, 0.72], ["N", 0.0308, 0.9993, 0.6493], ["Si", 0.3457, 0.5162, 0.9427], ["N", 0.9784, 0.2802, 0.7018], ["Si", 0.6497, 0.54, 0.7672], ["N", 0.6993, 0.9414, 0.8575], ["Si", 0.3927, 0.0208, 0.9348], ["N", 0.0065, 0.9737, 0.7546], ["Al", 0.907, 0.8258, 0.7867], ["Si", 0.222, 0.4182, 0.8928], ["N", 0.6215, 0.2921, 0.6529], ["Si", 0.1567, 0.6642, 0.6651], ["Si", 0.1241, 0.9818, 0.9471], ["Al", 0.0284, 0.354, 0.9459], ["N", 0.7912, 0.7676, 0.8249], ["N", 0.2945, 0.8791, 0.9102], ["Si", 0.6565, 0.0198, 0.7708], ["N", 0.3591, 0.4002, 0.911], ["N", 0.3089, 0.1164, 0.9574], ["Si", 0.4909, 0.9982, 0.7171], ["N", 0.8236, 0.7059, 0.6526], ["Si", 0.6561, 0.3346, 0.7897], ["Si", 0.1455, 0.3261, 0.7168], ["N", 0.7095, 0.4247, 0.7549], ["Si", 0.0239, 0.0877, 0.8921], ["Si", 0.3314, 0.1736, 0.7177], ["N", 0.538, 0.6475, 0.8671], ["N", 0.5273, 0.8352, 0.9119], ["N", 0.9112, 0.6519, 0.7924], ["Si", 0.3347, 0.865, 0.7716], ["N", 0.4618, 0.493, 0.7565], ["N", 0.0334, 0.8638, 0.7011], ["Si", 0.1584, 0.296, 0.831], ["N", 0.6915, 0.88, 0.9631], ["N", 0.8235, 0.1988, 0.6495], ["N", 0.1407, 0.3086, 0.7542], ["N", 0.1998, 0.3775, 0.9618], ["Si", 0.9975, 0.6587, 0.9469], ["N", 0.1325, 0.8497, 0.8564], ["Si", 0.3864, 0.621, 0.8477], ["N", 0.6233, 0.4755, 0.8054], ["N", 0.4535, 0.8246, 0.704], ["N", 0.0114, 0.5137, 0.9603], ["N", 0.1182, 0.7892, 0.6493], ["Si", 0.1653, 0.0089, 0.7696], ["Si", 0.3485, 0.7523, 0.8991], ["Al", 0.9356, 0.4328, 0.8321], ["N", 0.0679, 0.3515, 0.8053], ["Si", 0.1787, 0.8551, 0.7158], ["Si", 0.152, 0.5471, 0.7871], ["N", 0.2654, 0.573, 0.9129], ["Al", 0.5346, 0.4959, 0.8848], ["N", 0.2963, 0.5012, 0.7093], ["Si", 0.8208, 0.1279, 0.7169], ["N", 0.1943, 0.8697, 0.7542], ["Si", 0.13, 0.8487, 0.8943], ["N", 0.1023, 0.9746, 0.8043], ["N", 0.3394, 0.1149, 0.8442], ["N", 0.5611, 0.1015, 0.8549], ["Si", 0.4482, 0.304, 0.8246], ["N", 0.4966, 0.2033, 0.8008], ["N", 0.997, 0.6842, 0.9086], ["N", 0.4914, 0.1849, 0.9117], ["N", 0.3274, 0.2029, 0.6497], ["Si", 0.8545, 0.0146, 0.9481], ["N", 0.4861, 0.9781, 0.9602], ["N", 0.0213, 0.4776, 0.7594], ["N", 0.0888, 0.126, 0.8552], ["N", 0.533, 0.5012, 0.6506], ["Si", 0.9963, 0.8347, 0.6639], ["N", 0.3212, 0.6967, 0.6502], ["N", 0.9942, 0.9999, 0.9639], ["N", 0.6272, 0.857, 0.7577], ["Si", 0.158, 0.0118, 0.8394], ["N", 0.3049, 0.1777, 0.755], ["Si", 0.8771, 0.2644, 0.8897], ["N", 0.488, 0.6966, 0.8161], ["Si", 0.16, 0.1643, 0.6628], ["N", 0.0273, 0.4938, 0.6523], ["Si", 0.6573, 0.156, 0.6648], ["N", 0.3994, 0.6769, 0.9635], ["Si", 0.221, 0.7711, 0.8366], ["Si", 0.4622, 0.5014, 0.7164], ["Si", 0.476, 0.1843, 0.8707], ["Al", 0.4892, 0.6908, 0.7765], ["N", 0.1169, 0.9993, 0.9086], ["Si", 0.8437, 0.5439, 0.8903], ["Si", 0.6817, 0.2561, 0.9231], ["N", 0.3365, 0.8891, 0.8091], ["Si", 0.9968, 0.9877, 0.7184], ["Si", 0.4833, 0.8274, 0.6655], ["N", 0.0451, 0.2754, 0.9035], ["N", 0.1697, 0.6938, 0.7036], ["Si", 0.8842, 0.505, 0.7726], ["N", 0.5241, 0.9941, 0.6501], ["N", 0.6625, 0.1189, 0.7022], ["N", 0.3235, 0.7344, 0.8617], ["N", 0.242, 0.4412, 0.8553], ["Si", 0.7116, 0.0958, 0.842], ["N", 0.6901, 0.529, 0.9085], ["N", 0.1293, 0.8295, 0.9613], ["Si", 0.5266, 0.8416, 0.9496], ["N", 0.494, 0.001, 0.7553], ["Si", 0.2974, 0.3229, 0.7704], ["N", 0.8519, 0.54, 0.8525], ["N", 0.6604, 0.3371, 0.9568], ["N", 0.1243, 0.2955, 0.6499], ["N", 0.8787, 0.1787, 0.9612], ["N", 0.8228, 0.1557, 0.7551], ["Si", 0.4907, 0.3343, 0.6649], ["Si", 0.9882, 0.3228, 0.6642], ["N", 0.5072, 0.4812, 0.9593], ["N", 0.1586, 0.1643, 0.7027], ["Si", 0.9797, 0.2992, 0.7707], ["Si", 0.6535, 0.6696, 0.6665], ["N", 0.8286, 0.9655, 0.7108], ["N", 0.7532, 0.7125, 0.757], ["N", 0.854, 0.9822, 0.9097], ["N", 0.3026, 0.3161, 0.8086], ["Si", 0.6888, 0.9581, 0.8954], ["N", 0.3443, 0.024, 0.7061], ["N", 0.8362, 0.6465, 0.962], ["N", 0.6407, 0.0508, 0.8068], ["N", 0.4538, 0.3419, 0.7027], ["Si", 0.7972, 0.609, 0.8233], ["Al", 0.4128, 0.2935, 0.9353], ["Si", 0.4774, 0.0565, 0.8202], ["N", 0.7219, 0.1287, 0.9074], ["Si", 0.6478, 0.7716, 0.8402], ["N", 0.8708, 0.2524, 0.8524], ["N", 0.6122, 0.6596, 0.7043], ["N", 0.8198, 0.3639, 0.7991], ["Si", 0.6808, 0.5152, 0.9459], ["N", 0.6184, 0.797, 0.651], ["N", 0.1228, 0.6081, 0.8191], ["N", 0.5211, 0.3562, 0.8601]]}, "definitions": "The barrier for holes is the channel's valence edge less the insulator's, and that for electrons is the insulator's conduction edge less the channel's. By our own rule, the glass's valence edge passes over one filled level for every 20 anions, which in oxides usually puts it 0.2 to 0.7 eV under the highest, and with nitrogen can put it further. Its conduction edge passes over up to as many empty levels that are spread over fewer than ten atoms.", "run_times": ["r²SCAN and HSE06 on the channel's crystal (8 atoms): 8 s on 16 vCPUs (Intel Xeon).", "melt, quench and vibrations of the glass with PET-MAD, 6 runs (131 atoms): 1,105 to 1,220 s each on 4 vCPUs (Intel Xeon).", "r²SCAN relaxation of the glass in the DFT code, 6 runs (131 atoms): 86 to 969 s each on 16 vCPUs (AMD EPYC, Intel Xeon).", "levels of the glass in the DFT code, once with HSE06 and twice with dielectric-dependent PBE0, 6 runs (131 atoms): 149 to 343 s each on 16 vCPUs (AMD EPYC, Intel Xeon).", "melt and quench of the insulator on the channel with PET-MAD, 10 runs (307 atoms): 644 to 2,231 s each on 16 vCPUs (AMD EPYC, Intel Xeon).", "r²SCAN relaxation of the stack in the DFT code, 10 runs (403 atoms): 124 to 511 s each on 16 vCPUs (AMD EPYC, Intel Xeon)."]}